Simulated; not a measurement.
{"step": "COH* → OH* + C*", "face": "RuAl(110)", "about": "Part of a network of reactions for the thermal atomic layer deposition of RuAl on itself. The slab was cut from the crystal at rev-vdW-DF2's lattice (a = 2.993 Å), and is 6.3 Å thick, with its lowest 50% of atoms held and Al and Ru outermost. In rev-vdW-DF2 its surface energy is 42% above that of the lowest face that was tried, (100), at chemical potentials midway between those of the film's equilibria with its two neighbouring solids. In rev-vdW-DF2's tests of this slab with Cl, CO and an adatom, a finer k-mesh than the energies' moved an energy of adsorption by up to 0.007 eV (0.4%), a wider cell (where the site was the same) by 0.01 eV (0.6%), and more held layers by 0.05 eV (2.7%), where the percentages are of those energies' mean size. The clean slab has no moment in rev-vdW-DF2, but r²SCAN+rVV10 has a magnetic state that is 1 meV an atom lower, which isn't used.", "method": "Plane-wave PAW DFT in our DFT code. rev-vdW-DF2 made the structures and vibrations, from starts that learned potentials proposed, and r²SCAN+rVV10, optB88-vdW and RPBE are single points on those structures. optB88-vdW is close kin to rev-vdW-DF2, so their agreement shows little, and RPBE has no dispersion, so it binds large fragments too weakly. A star marks what is adsorbed. Each fragment is alone in its cell on a clean face, where a film that grows is crowded and rough. Energies are electronic, with no zero-point energy unless they say so. The slab is Al32Ru32, with its lowest 32 atoms held, in a cell of 1.01 nm² by 22.5 Å, with a dipole correction. Its k-mesh is 2×2 shifted for structures and 3×3 for energies, which are extrapolated from a Gaussian smearing of 0.2 eV. Each energy had a search for lower electronic states. rev-vdW-DF2's also tested for a magnet, and the other methods have spin only where it found one. Wavenumbers are with the slab held still, so by the reduced mass the stretch of a bond to one of its atoms is too low, by up to about half where that atom is much the lighter. Reactants and products are each at their lowest found, and apart, from runs that aren't among those timed here. Atoms count as bonded within 1.22 times the sum of their covalent radii plus 0.1 Å, and hollows of different stacking aren't told apart.", "search": "The learned potential PET-MAD began 18 scans and 40 guesses with the bonds half made, and refined the lowest, which it also tried at 24 other places. Another learned potential climbed from 32 copies of the lowest tops. DFT tried 1 of the lowest paths, and a lower one may exist. Moves between sites and conformers are taken to be faster than the step. One calculator jumped between all these structures, which is the likely cause of any warning on its trajectory's energy.", "known_errors": ["Against 15 barriers of small molecules on Ru, Rh, Ir and NiAl, derived from measurements (three are those of functionals that match molecular beams, one of them RPBE), the mean absolute error was 0.41 eV (46% of the mean size) in rev-vdW-DF2, 0.50 (55%) in r²SCAN+rVV10, 0.35 (39%) in optB88-vdW and 0.16 (18%) in RPBE. On average rev-vdW-DF2 put the 7 from the gas 0.56 eV (77%) too low, the 5 splittings on the surface 0.29 eV (31%) too low and the 3 recombinations 0.28 eV (22%) too high. In rev-vdW-DF2, 29 differences between them of over 0.2 eV (0.87 on average) were 58% off, and 86% had the right sign. So rev-vdW-DF2 missed our pass mark (0.2 eV and 25%, with differences under 50% off and 85% right in sign). RPBE met it. Trends between faces are barely tested. No measured case had a halogen, a precursor or a large ligand, or was on Mo or a silicide.", "A random 162 steps were searched again on PET-MAD alone, about three times as hard and from another seed. In rev-vdW-DF2 its top was over 0.1 eV lower (about 14% of a typical barrier) in 24, and that much higher in 11. Only 10 of the lower ones were converged saddles that lead to the products, and those were at most 0.5 eV lower.", "As a test of the program alone, VASP made r²SCAN+rVV10 single points on the same structures for 1099 steps of smaller fragments without spin. Its barriers differed from our DFT code's by a mean 0.004 eV (0.6% of their mean size), and by at most 0.03."], "outcome": "The top is a saddle that was converged on DFT's forces, with a negative curvature along its mode. DFT relaxations from its two sides gave the structures before and after it. Those could stop at 0.05 eV/Å, so either may be a shelf and no true minimum.", "top_above_the_reactants_eV": {"rev-vdW-DF2": 0.86, "r²SCAN+rVV10": 0.93, "optB88-vdW": 0.8, "RPBE": 0.99, "range": "0.19 eV, 21% of their mean size (0.13 eV without RPBE)"}, "reaction_energy_eV": {"rev-vdW-DF2": -0.46, "r²SCAN+rVV10": -0.54, "optB88-vdW": -0.53, "RPBE": -0.2, "range": "0.34 eV, 79% of their mean size (0.08 eV without RPBE)", "signs": "agree"}, "rates": {"about": "By transition-state theory, at kT/h over the highest in free energy of the top and the two sides, with no tunnelling, diffusion or count of equivalent paths. Where two fragments meet, a constant is per site, and is to be multiplied by both coverages. The adsorbate's atoms vibrate harmonically on a rigid slab, with imaginary modes and those under 50 cm⁻¹ raised to that, which understates the entropy of what is loosely bound.", "°C": [200, 300, 400], "forward": {"rev-vdW-DF2_zero_point_change_to_the_top_eV": -0.06, "rev-vdW-DF2_prefactor_over_the_top_at_300_°C_per_s": "3.1e+12", "log10_rate_constant_per_s": {"rev-vdW-DF2": [3.9, 5.5, 6.5], "r²SCAN+rVV10": [3.2, 4.9, 6.0], "optB88-vdW": [4.5, 5.9, 6.9], "RPBE": [2.5, 4.3, 5.5], "range": [2.0, 1.6, 1.4], "range_without_RPBE": [1.3, 1.0, 0.9]}}, "backward": {"rev-vdW-DF2_zero_point_change_to_the_top_eV": 0.0, "rev-vdW-DF2_prefactor_over_the_top_at_300_°C_per_s": "2.2e+12", "log10_rate_constant_per_s": {"rev-vdW-DF2": [-1.7, 0.7, 2.5], "r²SCAN+rVV10": [-3.3, -0.6, 1.3], "optB88-vdW": [-1.9, 0.6, 2.4], "RPBE": [-0.3, 1.9, 3.4], "range": [3.0, 2.5, 2.1], "range_without_RPBE": [1.6, 1.3, 1.2]}}}, "in_rev-vdW-DF2": {"apart": {"COH*": "C to 2 Al and 2 Ru", "C*": "C to 2 Al and 2 Ru", "OH*": "O to 2 Al"}, "along_the_path": {"before": {"eV_against_the_top_on_the_structures_mesh": -0.9, "parting_C1–O2_Å": 1.34, "bonded": "C to 2 Al and 2 Ru"}, "top": {"eV_against_the_top_on_the_structures_mesh": 0.0, "parting_C1–O2_Å": 1.8, "bonded": "C to 1 Al and 2 Ru; O to 1 Al"}, "after": {"eV_against_the_top_on_the_structures_mesh": -1.21, "parting_C1–O2_Å": 3.22, "bonded": "C to 2 Al and 2 Ru; O to 1 Al and 1 Ru"}}, "at_the_top": {"bonds_to_the_slab_Å": {"C1–Ru(s)": [1.89, 1.9], "C1–Al(s)": [2.28], "O2–Al(s)": [1.91]}, "own_bonds_Å": {"O2–H3": 0.98}, "bader_charge_e": -1.09, "bader_charges_e": {"C1": -0.52, "O2": -1.12, "H3": 0.55}, "work_function_eV": {"clean": 4.91, "with_it": 4.89}, "d_band_centre_of_the_bonded_atoms_when_clean_eV": -0.83, "largest_move_of_a_slab_atom_Å": 0.17, "wavenumbers_cm-1": "341i 150 200 414 524 573 638 765 3563", "structure_Å": "C1 0.00 0.00 1.15; O2 1.33 -0.88 1.98; H3 0.90 -1.61 2.47; Al(s) 1.66 -1.18 0.13; Ru(s) -1.05 -1.11 0.03; Ru(s) 0.69 1.36 0.02"}}, "run_times": ["a search for a fragment's poses with the learned potential PET-MAD (67 atoms): 86 s on 16 vCPUs (AMD EPYC).", "a search for a step's saddles with the learned potential PET-MAD (67 atoms): 674 s on 16 vCPUs (Intel Xeon).", "rev-vdW-DF2 search for a saddle and its ends in our DFT code, with the learned potential PET-MAD choosing the steps (67 atoms): 572 s on 16 vCPUs (Intel Xeon).", "rev-vdW-DF2 relaxation of a slab in our DFT code (64 atoms): 22 s on 16 vCPUs (AMD EPYC).", "rev-vdW-DF2 single point on a slab in our DFT code, with a search for lower electronic states, 3 runs (64 to 67 atoms): 40 to 566 s each on 16 vCPUs (Intel Xeon).", "r²SCAN+rVV10 single point on a slab in our DFT code, with a search for lower electronic states, 2 runs (64 to 67 atoms): 60 to 165 s each on 16 vCPUs (AMD EPYC, Intel Xeon).", "optB88-vdW single point on a slab in our DFT code, with a search for lower electronic states, 2 runs (64 to 67 atoms): 44 to 61 s each on 16 vCPUs (Intel Xeon).", "RPBE single point on a slab in our DFT code, with a search for lower electronic states, 2 runs (64 to 67 atoms): 22 to 50 s each on 16 vCPUs (Intel Xeon).", "searches for saddles and their ends with a learned potential, and not DFT (67 atoms): 15 s on one shared H100.", "rev-vdW-DF2 force constants of an adsorbate by finite differences in our DFT code (67 atoms): 155 s on 16 vCPUs (AMD EPYC)."]}